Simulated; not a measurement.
{"formula": "Cs3PaPu2O9", "space_group": "P-3m1", "property": "a calculation that gave no result", "of": {"calculation": "relaxation and ground state"}, "method": {"name": "r²SCAN", "program": "dft"}, "structure": {"left_out_as_possibly_compressed": true, "relaxed_in": null, "starting_structure": "a calculated one from the Alexandria database"}, "notes_on_the_results": {"notes": ["The electrons settled in another state when the bands were calculated."]}, "run_times": {"relaxation_and_ground_state": ["The learned potential PET-OMat, first guess at the structure, which DFT may not use (15 atoms): 13 s on 4 vCPUs (AMD EPYC).", "r²SCAN single point, 5 runs (15 atoms, spin-polarised): from 44 s (135 k-points, light settings) to 75 s (144 k-points, light settings) on 4 vCPUs (Intel Xeon), summing to 4.9 min.", "r²SCAN single point, 22 runs (spin-polarised): from 31 s (15 atoms, 36 k-points) to 11 min (30 atoms, 72 k-points, light settings) on 16 vCPUs, summing to 51 min.", "r²SCAN relaxation, 3 runs (spin-polarised): from 85 s (15 atoms, 144 k-points, 6 steps) to 2.7 min (15 atoms, 72 k-points, 7 steps) on 16 vCPUs (Intel Xeon), summing to 5.6 min.", "r²SCAN single point with band energies, 5 runs (30 atoms, 18 k-points, bands at 73 k-points, spin-polarised): 98 s to 4.0 min each on 16 vCPUs (Intel Xeon), summing to 11 min.", "Together these used 18 vCPU-hours."]}}